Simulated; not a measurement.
{"formula": "Nb2CAs", "space_group": "P6_3/mmc", "property": "the optical frequencies, with the atoms that move in each", "method": {"name": "lattice dynamics at Γ, starting from the crystal as relaxed in OFR2", "program": "VASP 6.6.1", "run_in": "OFR2", "as_run": ["VASP calculated the vibrations at Γ from displacements in OFR2, for the relaxed crystal."], "in_general": "The harmonic frequencies at the zone centre of the primitive cell are calculated in the ground state's own method and magnetic order, for a metal or an insulator. They leave out the longitudinal shift, anharmonicity and the rest of the zone, so they can't show that a crystal is stable. Against 15 or more crystals' measurements, r²SCAN's and HSE06's highest frequency was typically 2 or 3% off, more if soft. Our DFT code gives the force constants, or VASP the forces on displaced atoms, from which our own scripts take them. The scripts impose the crystal's symmetry and the acoustic sum rule, and find the modes."}, "notes": ["VASP calculated the vibrations at Γ from displacements in OFR2, for the relaxed crystal."], "structure": {"cell": {"a": 3.334, "c": 11.85}, "sites": [["Nb", "4f", "1/3", "2/3", 0.5947], ["C", "2a", 0, 0, 0], ["As", "2c", "1/3", "2/3", 0.25]], "relaxed_in": "OFR2", "starting_structure": "a calculated one from the Materials Project"}, "values": {"lowest_optical_vibration_at_Γ_in_cm⁻¹": 114, "highest_vibration_at_Γ_without_the_longitudinal_shift_in_cm⁻¹": 605}, "notes_on_the_results": {"notes": ["Optical vibrations at Γ in cm⁻¹, each with the element that has the largest share of its kinetic energy: 114 (×2, 94% Nb), 133 (×2, 65% As), 157 (97% Nb), 191 (59% As), 196 (×2, 100% Nb), 205 (×2, 73% As), 236 (×2, 65% Nb), 256 (71% As), 276 (100% Nb), 286 (59% Nb), 530 (96% C), 533 (97% C), 598 (×2, 94% C), 605 (×2, 94% C).", "Each element's frequency in cm⁻¹, if one of its atoms moved in every primitive cell, all in step, with the other atoms held, as a root mean square over sites and directions: Nb 202, C 564 and As 195. That leaves out the forces between an atom and its own copies, the nearest 3.3 Å away, so an atom that moved alone could be far faster. The root mean square of all the frequencies at Γ, with the three acoustic ones as zero, is 331 cm⁻¹."]}, "run_times": {"this_calculation": ["VASP, OFR2 forces in one displaced cell for Γ phonons, 8 runs (8 atoms, 1,125 k-points): 8.2 to 36 min each on 16 vCPUs, summing to 2.5 h."]}}